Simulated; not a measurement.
{"formula": "YCoRh2B", "space_group": "P4/mmm", "property": "magnetic ground state among collinear orders", "method": {"name": "r²SCAN", "program": "dft", "known_error": "On metals of V to Ni other than oxides and halides in our tests, it told rightly whether a magnet has a net moment or is an antiferromagnet in 82 of 96, made strong magnets' net moments 14% too large on average, and gave moments to 13 of 22 that have no magnetic order. Its competing phases and elements may have used any of our builds. Put on one zero, their energies agreed within 0.13 meV per atom in nine of ten, but about one magnetic run in fifty ended in another state."}, "notes": ["The moments are spins alone, and a site's is that within a sphere whose radius is about 0.4 of its atom's shortest bond.", "Moments that are too large can reverse the polarisation's sign, as they do in iron.", "r²SCAN puts the magnetic metals Cr, Fe and Co too low in energy beside many of their compounds, so one that has been made can seem unstable, most of all where that element is among its competing phases.", "In our tests r²SCAN made most magnetic metals' net moments too large, a few by over half. A weak moment can be several times too large, and even a large one may not be real."], "caution": "Some of these results are doubtful; see the notes after them.", "structure": {"cell": {"a": 4.178, "c": 3.994}, "sites": [["Y", "1a", 0, 0, 0], ["Co", "1c", 0.5, 0.5, 0], ["Rh", "2e", 0, 0.5, 0.5], ["B", "1d", 0.5, 0.5, 0.5]], "relaxed_in": "r²SCAN", "starting_structure": "a calculated one from the Alexandria database"}, "values": {"magnetic_order": "ferromagnetic", "kind_of_order_is_decided_in_this_method": true, "net_moment_μB_per_formula_unit": 0.98, "magnetisation_T": 0.16, "site_moments_μB": {"Y": -0.07, "Co": 1.18, "Rh": 0.06, "B": -0.05}, "spin_polarisation_at_fermi_level_percent": -84, "list_of_orders": [{"order": "parallel spins", "energy_meV_per_magnetic_atom": 0}, {"order": "spins opposed in none of the Co–Co pairs at 3.99 Å, half at 4.18 Å and half at 5.91 Å", "energy_meV_per_magnetic_atom": 5.5}, {"order": "spins opposed in none of the Co–Co pairs at 3.99 Å, half at 4.18 Å and all at 5.91 Å", "energy_meV_per_magnetic_atom": 13.8}, {"order": "spins opposed in none of the Co–Co pairs at 3.99 Å, all at 4.18 Å and none at 5.91 Å", "energy_meV_per_magnetic_atom": 40}, {"order": "spins opposed in all of the Co–Co pairs at 3.99 Å, half at 4.18 Å and all at 5.91 Å", "energy_meV_per_magnetic_atom": 69}]}, "ground_state": {"method": "r²SCAN", "program": "dft", "energy_above_hull_meV_per_atom": 44}, "notes_on_the_results": {"notes": ["By their coarse meshes of k-points, the list's energies can be several meV off.", "The polarisation is averaged over about 0.1 eV, and is negative since it favours the minority spin.", "This is the lowest state found from eight collinear starts. The list's distances and energies, per Co, are from rougher runs with fewer k-points, on the structure relaxed from parallel spins. With the two compared states relaxed and with the full k-points, the best other state of short period (spins opposed in none of the pairs at 3.99 Å, half at 4.18 Å and all at 5.91 Å) lies 12.9 meV per Co higher. An order that turns over less often, as with two layers up and two down, or unevenly, as with one spin in four, lies closer to parallel spins, at +5.4 meV per Co with the full k-points, but isn't counted as the best other state. The list leaves out further states, from +81 up."]}}